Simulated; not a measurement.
{"material": "amorphous Ta₄₇Bi₁₉Hf₁₈Ti₁₆ oxide", "nominal_atomic_percent": {"Bi": 6.05, "Hf": 5.73, "O": 68.15, "Ta": 14.97, "Ti": 5.1}, "how_its_cells_were_made": "The learned potential PET-MAD-S 1.6 cooled 6 melts of about 100 atoms (starting temperature 4200 to 4400 K) at 92 to 96 K/ps, with its pressure corrected to DFT's, to 45% of their starting temperature, and then to 300 K in a few ps. VASP, in r²SCAN+rVV10 without spin, then relaxed each glass's atoms and volume at 0 K. Springs kept the hot anions from pairing. So fast a quench leaves more disorder than a real glass has, and the composition may really crystallise or unmix.", "cell": "Number 2 of 6. One cell's values scatter about the glass's.", "atoms_in_the_cell": {"Bi": 6, "Hf": 5, "O": 69, "Ta": 16, "Ti": 5}, "structure": {"method": "A learned potential's quench, last relaxed in r²SCAN+rVV10 by our DFT code.", "cubic_cell_side_angstrom": 11.185, "positions_angstrom": {"Bi": [[8.62, 0.6, 8.92], [3.56, 3.78, 9.27], [1.52, 3.76, 1.36], [4.85, 0.07, 9.7], [7.87, 7.6, 2.34], [5.11, 8.45, 6.04]], "Hf": [[0.56, 0.08, 7.78], [8.75, 4.38, 11.11], [8.71, 10.52, 5.4], [0.57, 10.94, 0.0], [6.18, 5.46, 5.45]], "O": [[6.82, 10.09, 6.08], [9.19, 9.79, 9.59], [8.86, 2.62, 7.62], [6.19, 7.48, 10.34], [7.69, 1.1, 2.14], [1.38, 1.82, 8.23], [5.4, 2.02, 10.21], [5.15, 6.78, 4.27], [10.51, 2.95, 5.62], [3.05, 4.31, 2.88], [10.19, 6.22, 8.12], [0.14, 8.95, 0.11], [5.21, 0.42, 0.95], [3.23, 8.46, 10.51], [7.9, 4.97, 9.32], [1.69, 9.64, 7.11], [0.08, 5.79, 2.25], [5.51, 0.93, 7.79], [0.63, 8.83, 4.53], [3.94, 9.12, 1.9], [0.13, 4.13, 8.31], [1.0, 7.63, 8.71], [9.28, 3.14, 1.49], [6.88, 3.44, 0.6], [5.14, 5.03, 9.77], [0.21, 2.24, 2.86], [7.49, 7.09, 5.74], [2.49, 10.97, 3.74], [8.11, 5.48, 1.51], [9.75, 0.09, 7.15], [1.0, 1.86, 0.04], [4.88, 1.84, 4.99], [1.42, 6.59, 11.15], [1.44, 4.09, 10.31], [6.67, 10.27, 9.67], [7.38, 5.21, 3.84], [10.37, 5.67, 10.78], [4.06, 8.55, 7.97], [10.7, 0.71, 9.54], [5.38, 10.77, 3.41], [8.59, 2.87, 3.84], [9.97, 0.58, 4.17], [6.61, 3.56, 5.98], [1.85, 6.2, 4.38], [9.73, 3.12, 9.91], [7.16, 9.37, 0.99], [0.94, 0.35, 5.78], [8.71, 4.9, 6.55], [5.63, 6.19, 7.31], [5.71, 3.29, 2.73], [2.18, 2.66, 4.81], [3.67, 3.46, 0.32], [2.52, 5.57, 8.61], [9.49, 8.87, 6.29], [8.91, 7.67, 0.25], [7.63, 1.15, 5.69], [4.1, 10.53, 5.96], [7.99, 9.87, 3.55], [9.97, 7.87, 2.56], [10.18, 0.19, 1.22], [3.73, 1.83, 2.36], [2.31, 10.92, 0.96], [10.27, 6.57, 5.18], [1.3, 7.98, 2.16], [4.33, 4.57, 4.94], [3.77, 6.45, 1.88], [7.89, 7.59, 8.48], [1.66, 10.47, 9.42], [3.2, 8.32, 4.98]], "Ta": [[7.53, 3.88, 2.56], [0.27, 7.02, 3.81], [2.84, 7.8, 1.1], [2.44, 8.78, 8.82], [9.1, 7.11, 6.68], [0.49, 1.89, 4.74], [7.78, 8.75, 10.21], [2.1, 9.77, 5.2], [8.35, 2.98, 5.81], [0.78, 5.79, 9.29], [5.16, 2.45, 0.92], [3.68, 11.0, 2.27], [6.39, 6.17, 9.03], [5.61, 0.48, 6.02], [10.85, 7.26, 0.82], [9.59, 1.43, 2.44]], "Ti": [[9.47, 4.35, 8.18], [6.85, 10.66, 2.33], [3.56, 5.91, 3.75], [0.38, 2.57, 9.61], [3.83, 2.99, 4.02]]}}, "density": {"method": "The volume that VASP's r²SCAN+rVV10 gave after the learned potential's quench.", "known_error": "It was 4% from the measured density (root mean square) in 45 oxide glasses and dense films.", "g_per_cm3": 7.58}, "thermal_conductivity": {"method": "Calculated by the harmonic theory of Allen and Feldman, in r²SCAN+rVV10 without spin, by our plane-wave PAW DFT code. That relaxed the cell's atoms again at its volume, to 0.003 eV/Å, and found its force constants by perturbation theory, at 500 eV and Γ. They were interpolated to 4×4×4 wavevectors, with the long-ranged forces of the Born charges. A mode's diffusivity sums its couplings to the others by the heat flux, and we gave that sum's delta function a Gaussian's standard deviation of 1.1 meV, which is four spacings of the lower half of the modes. The modes have Bose–Einstein statistics, and the structure is frozen at every temperature. Anharmonicity, the long free paths of sound waves, any electrons' heat and a film's interfaces are left out.", "known_error": "It usually reads low, and it failed its check on films. For about 55 bulk oxide glasses at room temperature, it gave a median 0.8 of the measured value, and 0.65 to 1.1 for eight in ten. About a quarter of those were measured as diffusivities, which we multiplied by our own heat capacities. For 19 oxide and nitride films the median was 0.8 too, but that range was 0.5 to 1.6, and it predicted the changes between one laboratory's films no better than assuming none. In–Zn and In–Ga–Zn oxides read 0.45 to 0.75, and no oxide of Hf or Zr could be checked. Other temperatures are nearly unchecked, and the cold values can be much lower still, as Si₃N₄'s was at 100 K.", "at_300_k_w_per_m_k": 0.651, "along_x_y_and_z_at_300_k_w_per_m_k": [0.624, 0.654, 0.674], "by_temperature_w_per_m_k": {"100 K": 0.326, "150 K": 0.443, "200 K": 0.533, "250 K": 0.6, "300 K": 0.651, "400 K": 0.716, "500 K": 0.754, "600 K": 0.778}}, "dielectric_response": {"method": "Perturbation theory in r²SCAN+rVV10 by our DFT code, on a shifted 2×2×2 mesh, with the ions' part from the harmonic modes at Γ. One soft mode can dominate that part in a cell.", "known_error": "These weren't themselves checked against measurements. In 356 oxide cells both constants were a median 2% above those of a method in VASP, whose static constant erred by about 25% against measured oxides. That one was 1.6 to 1.8 times too high for five of nine films with much La or Zr, and only 0.4 to 0.6 of the four highest measured constants, those of Nb₂O₅, SrTa₂O₆, LaLuO₃ and a bismuth borate.", "electronic_dielectric_constant": 4.6, "static_dielectric_constant": 26.6, "mean_born_charges_e": {"Bi": 4.35, "Hf": 5.59, "O": -2.55, "Ta": 6.05, "Ti": 4.97}}, "run_times": ["r²SCAN+rVV10 relaxation, perturbation theory with a field and Allen–Feldman sums in our DFT code (101 atoms): 647 s on 16 vCPUs (AMD EPYC)."]}